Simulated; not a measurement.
{"material": "amorphous Al₆₈Mg₂₃B₉ oxynitride with 9% N", "family": "silicate glasses and oxynitrides", "design": {"base": "Al", "second": "B", "second_percent": 9, "third": "Mg", "third_percent": 23, "fourth": null, "fourth_percent": 0, "nitrogen": 9}, "nominal_atomic_percent": {"Al": 29.24, "B": 3.87, "Mg": 9.89, "N": 5.13, "O": 51.87}, "method": "One cell of this glass, which learned potentials quenched from the melt and DFT then relaxed. One cell's values scatter about the glass's. Springs kept the hot anions from pairing. So fast a quench leaves more disorder than a real glass has, and the composition may really crystallise or unmix. VASP then calculated the cells in r²SCAN+rVV10 at one k-point, without spin. A cell counts as relaxed if no force is over 0.15 eV/Å. A learned potential proposes how the ions follow a strain or a field, and directions in which it slides are pinned. That can leave one cell's modulus a fifth too high. The moduli are Voigt's averages, an upper bound. Neighbours are counted within 1.32 times the cation's usual distance to its three nearest anions, and their means are over the cations. The mean bond length averages each kind of bond's median. The formation energy is from the elements' crystals and molecules, whose runs had their own cutoff and k-meshes, with no correction. The electrons' responses are plain r²SCAN's. The spectrum is of independent electrons on a finer mesh, with the empty bands raised by HSE06's shift. Tauc's line is fitted where α is 30,000 to 200,000 per cm, and no gap is given where it ends well below the cells' lowest transitions. The index is at 633 nm, from ε∞ in a finite field, with that spectrum's dispersion.", "check_against_measurements": {"summary": "Against measurements on dense films and bulk glasses of oxides and oxynitrides, this method's mean error, and its root-mean-square error in a change, were: density 1% low and 5% (45 cases); Young's modulus 18% low and 21% (29 cases); index 1% high and 3% (34 cases); dielectric constant κ 3% low and 37% (76 cases); Tauc gap 13% low and 23% (31 cases, and 1 with no value). Over amorphous materials of all sorts, they were 1% high and 2% for 50 bond lengths, and 1% high and 13% for 53 coordination numbers. No formation energy or thermal conductivity was compared.", "properties": {"density": {"bar": "met", "least_change_taken_as_resolved": "12%"}, "Young's modulus": {"bar": "missed, with an error in a change of 21% (23% among films), against a bar of 11% and 64% for predicting no change", "least_change_taken_as_resolved": "26%"}, "refractive index": {"bar": "missed, with an error in a change of 4.1% among films, against a bar of 3.5% and 19% for predicting no change", "least_change_taken_as_resolved": "7%"}, "dielectric constant κ": {"bar": "missed, with an error in a change of 37% (45% among films), against a bar of 15% and 90% for predicting no change", "least_change_taken_as_resolved": "57%"}, "Tauc gap": {"bar": "missed, with an error in a change of 23%, against a bar of 9% and 39% for predicting no change", "least_change_taken_as_resolved": "26%"}, "mean bond length": {"bar": "missed, with an error in a change of 2.7% among films, against a bar of 2% and 22% for predicting no change", "least_change_taken_as_resolved": "4%"}, "mean coordination number": {"bar": "missed, with an error in a change of 13% (15% among films), against a bar of 10% and 69% for predicting no change", "least_change_taken_as_resolved": "17%"}}}, "atoms_in_the_cell": {"Al": 29, "B": 4, "Mg": 10, "N": 5, "O": 52}, "density_g_per_cm3": 2.979, "youngs_modulus_gpa": 145.085, "mean_coordination": 4.326, "mean_bond_length_angstrom": 1.82, "formation_energy_ev_per_atom": -2.913, "static_dielectric_constant": 8.046, "refractive_index": 1.692, "tauc_gap_ev": 4.666, "bulk_modulus_gpa": 106.092, "shear_modulus_gpa": 57.027, "electronic_dielectric_constant": 2.812, "hse06_gap_between_levels_at_gamma_ev": 4.848, "failures": [], "structure_from_the_learned_potential": {"cubic_cell_side_angstrom": 10.332, "positions_angstrom": {"Al": [[0.525, 4.49, 10.208], [3.313, 3.089, 9.783], [4.458, 8.497, 4.517], [8.727, 9.623, 1.897], [4.33, 3.176, 5.855], [1.371, 8.065, 4.265], [5.386, 8.199, 9.188], [5.85, 4.804, 8.527], [9.711, 2.352, 6.735], [2.913, 0.9, 5.196], [9.42, 6.89, 0.766], [7.911, 7.431, 8.09], [3.499, 0.333, 10.013], [2.769, 9.792, 2.688], [6.556, 6.458, 0.587], [10.312, 8.018, 6.883], [1.844, 1.312, 7.862], [6.299, 0.936, 5.461], [5.717, 9.73, 1.586], [5.602, 2.448, 0.85], [4.386, 7.497, 1.587], [8.57, 3.843, 1.448], [3.044, 2.512, 2.354], [10.331, 9.423, 9.567], [7.89, 1.64, 2.891], [6.157, 6.373, 5.681], [7.169, 2.762, 7.611], [9.513, 10.287, 4.82], [3.158, 5.758, 5.386]], "B": [[6.997, 9.028, 5.229], [1.692, 3.64, 6.333], [1.762, 8.298, 1.141], [0.459, 5.359, 4.694]], "Mg": [[9.599, 1.583, 9.804], [1.736, 5.819, 8.263], [8.728, 5.039, 7.755], [5.352, 4.59, 3.197], [7.776, 10.252, 7.651], [8.112, 3.924, 4.614], [8.072, 6.571, 3.459], [1.778, 5.594, 2.328], [3.103, 8.745, 7.155], [0.503, 2.663, 3.748]], "N": [[5.837, 8.222, 0.61], [4.441, 8.977, 2.744], [1.608, 6.249, 4.413], [4.391, 7.085, 5.677], [7.914, 10.028, 5.567]], "O": [[9.809, 3.204, 0.37], [3.953, 9.202, 8.889], [5.119, 0.71, 0.526], [9.155, 10.193, 0.307], [7.058, 2.119, 4.356], [9.039, 3.123, 3.025], [7.837, 5.469, 1.521], [2.501, 1.099, 3.397], [8.818, 7.9, 2.125], [5.412, 6.291, 9.42], [5.011, 3.543, 9.891], [4.743, 2.948, 2.314], [4.598, 1.52, 5.225], [8.784, 1.62, 8.054], [1.84, 3.686, 2.698], [6.684, 8.674, 8.109], [6.794, 6.037, 7.319], [6.409, 1.274, 7.19], [2.659, 7.155, 1.25], [4.117, 4.461, 4.679], [7.391, 3.975, 8.878], [10.313, 5.261, 8.784], [0.179, 5.596, 1.221], [9.418, 8.973, 8.123], [2.305, 0.159, 6.669], [7.297, 2.544, 1.35], [1.328, 8.656, 2.59], [9.541, 5.541, 4.265], [2.862, 1.911, 0.717], [5.237, 6.009, 1.893], [3.32, 1.683, 8.69], [0.952, 2.852, 7.425], [10.257, 1.452, 5.344], [7.15, 0.03, 2.325], [2.576, 2.633, 5.791], [1.582, 7.586, 7.408], [2.776, 9.194, 4.655], [6.753, 5.277, 4.394], [8.437, 3.534, 6.474], [0.597, 8.091, 0.253], [7.125, 7.719, 4.866], [2.24, 4.441, 9.785], [9.417, 0.421, 3.099], [0.67, 4.088, 5.347], [2.483, 4.77, 6.782], [2.509, 9.595, 0.86], [0.099, 8.79, 5.232], [5.671, 9.54, 5.257], [0.886, 0.53, 9.104], [9.107, 6.797, 6.93], [5.441, 3.73, 7.115], [8.16, 6.934, 9.811]]}}, "structure_relaxed_by_dft": {"cubic_cell_side_angstrom": 10.318, "positions_angstrom": {"Al": [[0.534, 4.49, 10.196], [3.314, 3.09, 9.765], [4.454, 8.488, 4.506], [8.715, 9.604, 1.898], [4.326, 3.177, 5.849], [1.361, 8.056, 4.257], [5.381, 8.186, 9.179], [5.846, 4.797, 8.523], [9.699, 2.352, 6.733], [2.91, 0.912, 5.186], [9.404, 6.871, 0.758], [7.91, 7.425, 8.074], [3.489, 0.336, 10.002], [2.755, 9.773, 2.69], [6.551, 6.444, 0.585], [10.301, 8.001, 6.869], [1.849, 1.31, 7.846], [6.286, 0.943, 5.446], [5.709, 9.717, 1.585], [5.602, 2.443, 0.848], [4.386, 7.481, 1.574], [8.569, 3.834, 1.44], [3.036, 2.51, 2.348], [10.316, 9.402, 9.546], [7.884, 1.638, 2.889], [6.151, 6.359, 5.683], [7.159, 2.752, 7.605], [9.507, 10.273, 4.813], [3.149, 5.756, 5.389]], "B": [[6.982, 9.021, 5.216], [1.683, 3.644, 6.341], [1.753, 8.285, 1.134], [0.453, 5.353, 4.687]], "Mg": [[9.585, 1.571, 9.793], [1.744, 5.834, 8.272], [8.721, 5.035, 7.745], [5.347, 4.577, 3.196], [7.758, 10.233, 7.636], [8.116, 3.923, 4.607], [8.054, 6.558, 3.455], [1.783, 5.581, 2.324], [3.112, 8.741, 7.146], [0.508, 2.659, 3.748]], "N": [[5.847, 8.21, 0.613], [4.431, 8.961, 2.731], [1.603, 6.242, 4.412], [4.384, 7.082, 5.677], [7.899, 10.019, 5.547]], "O": [[9.807, 3.197, 0.357], [3.943, 9.188, 8.889], [5.117, 0.711, 0.522], [9.144, 10.171, 0.305], [7.052, 2.129, 4.351], [9.04, 3.113, 3.016], [7.826, 5.452, 1.515], [2.493, 1.101, 3.391], [8.798, 7.879, 2.118], [5.392, 6.282, 9.403], [5.012, 3.539, 9.881], [4.736, 2.938, 2.31], [4.591, 1.533, 5.202], [8.768, 1.608, 8.044], [1.834, 3.682, 2.701], [6.671, 8.657, 8.088], [6.791, 6.026, 7.316], [6.392, 1.269, 7.179], [2.654, 7.137, 1.247], [4.107, 4.462, 4.676], [7.388, 3.965, 8.872], [10.302, 5.283, 8.784], [0.176, 5.582, 1.23], [9.393, 8.948, 8.108], [2.31, 0.157, 6.653], [7.296, 2.536, 1.345], [1.312, 8.635, 2.58], [9.522, 5.531, 4.245], [2.854, 1.913, 0.711], [5.234, 5.997, 1.896], [3.323, 1.68, 8.675], [0.944, 2.851, 7.439], [10.248, 1.451, 5.344], [7.141, 0.029, 2.332], [2.576, 2.637, 5.805], [1.588, 7.584, 7.398], [2.766, 9.178, 4.627], [6.743, 5.262, 4.395], [8.421, 3.526, 6.47], [0.589, 8.065, 0.24], [7.098, 7.708, 4.845], [2.248, 4.449, 9.777], [9.41, 0.42, 3.094], [0.659, 4.079, 5.35], [2.473, 4.781, 6.787], [2.499, 9.587, 0.859], [0.096, 8.78, 5.231], [5.651, 9.541, 5.244], [0.889, 0.515, 9.078], [9.095, 6.782, 6.903], [5.424, 3.73, 7.114], [8.143, 6.915, 9.792]]}}, "run_times": ["melt and quench on the learned potential PET-MAD-S 1.6 (with VASP's single points, to correct its pressure), 6 runs (100 to 102 atoms): 2,723 to 5,704 s each on 4 vCPUs (AMD EPYC, Intel Xeon).", "r²SCAN+rVV10 relaxation in VASP, 6 runs (100 to 102 atoms): 172 to 290 s each on 16 vCPUs (AMD EPYC, Intel Xeon).", "r²SCAN response to a field in VASP, 4 runs (100 atoms): 411 to 915 s each on 16 vCPUs (AMD EPYC, Intel Xeon).", "r²SCAN+rVV10 force constants in VASP, 4 runs (100 atoms): 327 to 554 s each on 16 vCPUs (AMD EPYC, Intel Xeon).", "r²SCAN+rVV10 elastic constants in VASP, 6 runs (100 to 102 atoms): 695 to 1,967 s each on 16 vCPUs (AMD EPYC).", "HSE06 levels in VASP, 4 runs (100 atoms): 70 to 112 s each on 16 vCPUs (AMD EPYC, Intel Xeon).", "r²SCAN optical spectrum in VASP, 4 runs (100 atoms): 416 to 534 s each on 16 vCPUs (AMD EPYC)."]}